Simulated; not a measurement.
{"formula": "Ba2Cu(PO4)2", "space_group": "C2/m", "property": "infrared spectrum", "method": {"name": "r²SCAN, from the harmonic vibrations at Γ and the Born charges, with those charges from Berry phases, and with the electronic permittivity in HSE06", "program": "dft", "known_error": "In our tests of r²SCAN on 200 measured infrared and Raman lines of 41 crystals, half of the frequencies were within 1.6% and nine in ten within 7%, soft ones worst, but no intensity was compared with a measurement; none of those tests was on a magnet."}, "notes": ["In our tests HSE06's electronic permittivity was 5% below the measured one in MnO, and 7 to 25% below PBEsol+U's in four oxides.", "By symmetry, the optical modes are 11Ag + 7Bg, seen in Raman spectra alone; and 7Au + 11Bu, seen in infrared spectra alone.", "The magnetic order has less symmetry than the atoms, and the modes are averaged over its domains, so any splitting that it causes is left out.", "The lines are at their harmonic, transverse frequencies. Stability away from Γ wasn't calculated. Intensities are areas, averaged over directions and for a mole of the formula as it's written. A relative one has the largest as 100, and is null where symmetry forbids the line. Brackets give the direction of the field that is absorbed. Only the main shares of the kinetic energy are given. A line with no motion named may still stretch bonds.", "The remaining notes are on the crystal's structure and ground state.", "r²SCAN can choose the wrong magnetic order, or give one to a crystal that really has none."], "caution": "The crystal's structure or ground state is in some doubt; see the notes after the results.", "structure": {"cell": {"a": 12.198, "b": 5.144, "c": 6.894, "beta": 105.61}, "sites": [["Ba", "4i", 0.3261, 0, 0.2854], ["Cu", "2a", 0, 0, 0], ["P", "4i", 0.3673, 0, 0.7987], ["O", "4i", 0.2455, 0, 0.6585], ["O", "4i", 0.4539, 0, 0.6768], ["O", "8j", 0.1215, 0.256, 0.0624]], "relaxed_in": "r²SCAN", "starting_structure": "a calculated one from the Materials Project"}, "values": {"infrared_active_lines": 18, "strongest_line_cm-1": 931, "its_intensity_km_per_mol": 2228, "total_intensity_km_per_mol": 7521, "highest_polar_longitudinal_frequency_cm-1": 1155, "lines": [{"frequency_cm-1": 70, "symmetry": "Bg", "relative_intensity": null, "raman_active": true, "kinetic_energy": "Ba 59%, O 32%"}, {"frequency_cm-1": 87, "symmetry": "Ag", "relative_intensity": null, "raman_active": true, "kinetic_energy": "Ba 88%"}, {"frequency_cm-1": 106, "symmetry": "Ag", "relative_intensity": null, "raman_active": true, "kinetic_energy": "Ba 86%"}, {"frequency_cm-1": 111, "symmetry": "Bg", "relative_intensity": null, "raman_active": true, "kinetic_energy": "O 59%, Ba 37%"}, {"frequency_cm-1": 121, "symmetry": "Au (∥ b)", "relative_intensity": 2, "raman_active": false, "kinetic_energy": "Ba 36%, Cu 29%, O 29%"}, {"frequency_cm-1": 125, "symmetry": "Bu (⊥ b)", "relative_intensity": 6, "raman_active": false, "kinetic_energy": "Ba 42%, Cu 33%, O 19%"}, {"frequency_cm-1": 131, "symmetry": "Bu (⊥ b)", "relative_intensity": 2, "raman_active": false, "kinetic_energy": "Cu 40%, O 34%, Ba 25%"}, {"frequency_cm-1": 143, "symmetry": "Au (∥ b)", "relative_intensity": 3, "raman_active": false, "kinetic_energy": "O 81%", "motion": "turns PO₄ groups"}, {"frequency_cm-1": 157, "symmetry": "Bg", "relative_intensity": null, "raman_active": true, "kinetic_energy": "O 93%", "motion": "turns PO₄ groups"}, {"frequency_cm-1": 167, "symmetry": "Ag", "relative_intensity": null, "raman_active": true, "kinetic_energy": "O 63%, P 24%", "motion": "shifts PO₄ groups"}, {"frequency_cm-1": 178, "symmetry": "Bu (⊥ b)", "relative_intensity": 11, "raman_active": false, "kinetic_energy": "O 46%, Ba 21%, Cu 19%"}, {"frequency_cm-1": 210, "symmetry": "Ag", "relative_intensity": null, "raman_active": true, "kinetic_energy": "O 71%, P 17%"}, {"frequency_cm-1": 211, "symmetry": "Bu (⊥ b)", "relative_intensity": 9, "raman_active": false, "kinetic_energy": "O 57%, Cu 25%"}, {"frequency_cm-1": 218, "symmetry": "Au (∥ b)", "relative_intensity": 0, "raman_active": false, "kinetic_energy": "O 93%", "motion": "turns PO₄ groups"}, {"frequency_cm-1": 245, "symmetry": "Bg", "relative_intensity": null, "raman_active": true, "kinetic_energy": "O 87%", "motion": "turns PO₄ groups"}, {"frequency_cm-1": 273, "symmetry": "Ag", "relative_intensity": null, "raman_active": true, "kinetic_energy": "O 76%, P 22%"}, {"frequency_cm-1": 308, "symmetry": "Au (∥ b)", "relative_intensity": 25, "raman_active": false, "kinetic_energy": "O 53%, Cu 44%"}, {"frequency_cm-1": 324, "symmetry": "Bu (⊥ b)", "relative_intensity": 5, "raman_active": false, "kinetic_energy": "Cu 53%, O 35%"}, {"frequency_cm-1": 409, "symmetry": "Ag", "relative_intensity": null, "raman_active": true, "kinetic_energy": "O 99%", "motion": "bends PO₄ groups"}, {"frequency_cm-1": 423, "symmetry": "Bg", "relative_intensity": null, "raman_active": true, "kinetic_energy": "O 99%", "motion": "bends PO₄ groups"}, {"frequency_cm-1": 446, "symmetry": "Bu (⊥ b)", "relative_intensity": 0, "raman_active": false, "kinetic_energy": "O 98%", "motion": "bends PO₄ groups"}, {"frequency_cm-1": 464, "symmetry": "Au (∥ b)", "relative_intensity": 3, "raman_active": false, "kinetic_energy": "O 97%", "motion": "bends PO₄ groups"}, {"frequency_cm-1": 531, "symmetry": "Bu (⊥ b)", "relative_intensity": 18, "raman_active": false, "kinetic_energy": "O 76%, P 24%", "motion": "bends PO₄ groups"}, {"frequency_cm-1": 550, "symmetry": "Bg", "relative_intensity": null, "raman_active": true, "kinetic_energy": "O 73%, P 27%", "motion": "bends PO₄ groups"}, {"frequency_cm-1": 562, "symmetry": "Au (∥ b)", "relative_intensity": 8, "raman_active": false, "kinetic_energy": "O 65%, P 29%", "motion": "bends PO₄ groups"}, {"frequency_cm-1": 567, "symmetry": "Ag", "relative_intensity": null, "raman_active": true, "kinetic_energy": "O 81%, P 18%", "motion": "bends PO₄ groups"}, {"frequency_cm-1": 609, "symmetry": "Ag", "relative_intensity": null, "raman_active": true, "kinetic_energy": "O 78%, P 21%", "motion": "bends PO₄ groups"}, {"frequency_cm-1": 611, "symmetry": "Bu (⊥ b)", "relative_intensity": 11, "raman_active": false, "kinetic_energy": "O 74%, P 22%", "motion": "bends PO₄ groups"}, {"frequency_cm-1": 930, "symmetry": "Bg", "relative_intensity": null, "raman_active": true, "kinetic_energy": "O 58%, P 42%", "motion": "stretches P–O antisymmetrically"}, {"frequency_cm-1": 931, "symmetry": "Au (∥ b)", "relative_intensity": 100, "raman_active": false, "kinetic_energy": "O 58%, P 42%", "motion": "stretches P–O antisymmetrically"}, {"frequency_cm-1": 939, "symmetry": "Bu (⊥ b)", "relative_intensity": 4, "raman_active": false, "kinetic_energy": "O 98%", "motion": "stretches P–O symmetrically"}, {"frequency_cm-1": 942, "symmetry": "Ag", "relative_intensity": null, "raman_active": true, "kinetic_energy": "O 99%", "motion": "stretches P–O symmetrically"}, {"frequency_cm-1": 1008, "symmetry": "Bu (⊥ b)", "relative_intensity": 64, "raman_active": false, "kinetic_energy": "O 60%, P 40%", "motion": "stretches P–O antisymmetrically"}, {"frequency_cm-1": 1042, "symmetry": "Ag", "relative_intensity": null, "raman_active": true, "kinetic_energy": "O 56%, P 44%", "motion": "stretches P–O antisymmetrically"}, {"frequency_cm-1": 1093, "symmetry": "Bu (⊥ b)", "relative_intensity": 63, "raman_active": false, "kinetic_energy": "O 57%, P 43%", "motion": "stretches P–O antisymmetrically"}, {"frequency_cm-1": 1112, "symmetry": "Ag", "relative_intensity": null, "raman_active": true, "kinetic_energy": "O 58%, P 41%", "motion": "stretches P–O antisymmetrically"}]}, "ground_state": {"method": "r²SCAN", "program": "dft", "energy_above_hull_meV_per_atom": 0, "magnetic_order": "antiferromagnetic"}, "notes_on_the_results": {"notes": ["The Born charges, as means over directions and each element's atoms, are 2.65 for Ba, 1.82 for Cu, 3.34 for P and −1.73 for O.", "The remaining notes are on the crystal's structure and ground state.", "Without a U, the gap in r²SCAN of a compound with moments on an open d shell can be several times too narrow."]}, "run_times": {"this_property": ["r²SCAN finite-difference Γ-point phonons with their ground state (26 atoms, 48 k-points, spin-polarised): 70 min on 16 vCPUs (AMD EPYC).", "r²SCAN single point with Berry-phase polarisation, 40 runs (26 atoms, 75 k-points, spin-polarised): 1.9 to 3.5 min each on 16 vCPUs (AMD EPYC), summing to 2.0 h.", "HSE06 single point (26 atoms, 12 k-points, spin-polarised): 30 s on 16 vCPUs (AMD EPYC).", "HSE06 DFPT permittivity and Born charges with their ground state (26 atoms, 12 k-points, spin-polarised): 16 min on 32 vCPUs (AMD EPYC).", "Together these used 60 vCPU-hours."]}}